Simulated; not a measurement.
{"formula": "PdAgAu", "space_group": "C2/m", "property": "band gap", "method": {"name": "HSE06, without phonons or spin–orbit coupling", "program": "dft", "known_error": "In our tests HSE06 closed several narrow gaps, of up to 0.3 eV, and an optical one of 0.75 eV. A zero can also be false where the real crystal has a lower symmetry."}, "caution": "The crystal's structure or ground state is in some doubt; see the notes after the results.", "values": {"band_gap_eV": 0.0, "band_gap_with_spin_orbit_eV": null}, "structure": {"cell": {"a": 10.558, "b": 2.852, "c": 6.863, "beta": 106.5}, "sites": [["Pd", "4i", 0.1943, 0, 0.1354], ["Ag", "4i", 0.1413, 0, 0.5308], ["Au", "4i", 0.4727, 0, 0.1935]], "relaxed_in": "r²SCAN", "starting_structure": "a calculated one from the Alexandria database"}, "ground_state": {"method": "r²SCAN", "program": "dft", "energy_above_hull_meV_per_atom": 25, "band_gap_eV": 0.0, "band_gap_with_spin_orbit_eV": 0.0, "magnetic_order": "none"}, "notes_on_the_results": {"notes": ["HSE06 with spin–orbit coupling wasn't run, since so plain a metal would have no gap with it either.", "The remaining notes are on the crystal's structure and ground state.", "Another structure of this formula, one built by analogy with a form of LiPdAu, in space group C2, lies 25 meV per atom below the crystal."]}, "run_times": {"this_property": ["HSE06 single point with band energies (6 atoms, 180 k-points, bands at 10 k-points): 15 s on 16 vCPUs (AMD EPYC)."]}}